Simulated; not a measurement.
{"formula": "KGdP4O12", "space_group": "P2_1/c", "property": "magnetic ground state among collinear orders", "method": {"name": "r²SCAN", "program": "dft", "known_error": "On compounds whose moments are Gd's in our tests, it told rightly whether a magnet has a net moment or is an antiferromagnet in 74 of 88, and gave a net moment to 14 of the 68 antiferromagnets. Its competing phases and elements may have used any of our builds. Put on one zero, their energies agreed within 0.13 meV per atom in nine of ten, but about one magnetic run in fifty ended in another state."}, "notes": ["The moments are spins alone, and a site's is that within a sphere whose radius is about 0.4 of its atom's shortest bond.", "The gap in r²SCAN is typically 20 to 30% too narrow, by our tests."], "caution": "Some of these results are doubtful; see the notes after them.", "values": {"magnetic_order": "ferromagnetic", "kind_of_order_is_decided_in_this_method": false, "net_moment_μB_per_formula_unit": 7.0, "magnetisation_T": 0.34, "site_moments_μB": {"Gd": 6.88}}, "structure": {"cell": {"a": 10.387, "b": 8.987, "c": 12.766, "beta": 125.55}, "sites": [["K", "4e", 0.2527, 0.0719, 0.0439], ["Gd", "4e", 0.315, 0.7281, 0.8149], ["P", "4e", 0.0186, 0.0223, 0.2689], ["P", "4e", 0.1968, 0.6052, 0.0195], ["P", "4e", 0.3191, 0.1698, 0.3587], ["P", "4e", 0.3865, 0.0956, 0.7401], ["O", "4e", 0.0346, 0.5469, 0.8922], ["O", "4e", 0.0622, 0.5893, 0.7078], ["O", "4e", 0.1417, 0.59, 0.314], ["O", "4e", 0.1482, 0.1532, 0.3319], ["O", "4e", 0.1609, 0.7064, 0.0918], ["O", "4e", 0.2631, 0.0514, 0.5929], ["O", "4e", 0.274, 0.2083, 0.7503], ["O", "4e", 0.3002, 0.6585, 0.9823], ["O", "4e", 0.3635, 0.0308, 0.3235], ["O", "4e", 0.4234, 0.2381, 0.4886], ["O", "4e", 0.4267, 0.5361, 0.3248], ["O", "4e", 0.4814, 0.6821, 0.7441]], "relaxed_in": "r²SCAN", "starting_structure": "a measured one from the Crystallography Open Database"}, "ground_state": {"method": "r²SCAN", "program": "dft", "energy_above_hull_meV_per_atom": 0}, "notes_on_the_results": {"notes": ["The lowest orders that were compared lie within 1 meV per magnetic atom of each other, so in this method the crystal would order only below about 10 K, if at all, unless other pairs of spins couple more strongly.", "The magnetic order is undecided, since the lowest states are too close to rank with confidence. One of them has opposed spins and no net moment, and the values are for another.", "This is the lowest state found from 11 collinear starts. With the full k-points, and relaxed only where that promised a gain, the best other state, in which the share of Gd–Gd pairs that are opposed is all at 5.73 Å, all at 6.31 Å, none at 6.40 Å and all at 7.29 Å, lies within 0.1 meV per Gd of it."]}}